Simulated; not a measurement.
{"formula": "Ag2OF", "space_group": "Imma", "property": "relaxed structure and formation energy", "method": {"name": "r²SCAN", "program": "dft", "known_error": "On oxides and halides in our tests, it missed measured formation enthalpies by 0.07 eV per atom and volumes by 1% on average. Its competing phases and elements may have used any of our builds. Put on one zero, their energies agreed within 0.13 meV per atom in nine of ten, but about one magnetic run in fifty ended in another state."}, "notes": ["A learned potential took the relaxation's first steps, and DFT finished it. No distortion of lower symmetry was looked for, except any that an order of spins or orbitals brings, so the crystal may be unstable against one.", "The hull is built from a list of measured and predicted phases of these elements, in the same method. Most of those were relaxed by a learned potential and then loosely by DFT, which in a few left the potential's cell as it was.", "In our tests the cohesive energies of 22 transition metals missed by 0.4 eV per atom on average, and a compound carries its elements' errors in proportion.", "A label such as Ag1 counts that element's sites, in the structure's order.", "The formation energy is relative to fcc Ag, O₂ molecules and F₂ molecules.", "Our list of phases has no other structure of this formula, so none was compared.", "Without a U, r²SCAN can turn an insulating oxide or halide with moments into a metal.", "r²SCAN can give a metal moments that are too large, or that the real one lacks, and can choose the wrong order."], "caution": "Some of these results are doubtful; see the notes after them.", "values": {"formation_energy_eV_per_atom": -0.585, "energy_above_hull_meV_per_atom": 73, "cohesive_energy_eV_per_atom": 2.95, "band_gap_eV": 0.0, "states_at_fermi_level_per_eV_per_atom": 0.07, "unenhanced_sommerfeld_coefficient_mJ_per_K2_per_mol_of_atoms": 0.16, "density_g_per_cm3": 7.45, "volume_Å3_per_atom": 13.98, "magnetic_order": "antiferromagnetic", "kind_of_order_is_decided_in_this_method": true, "net_moment_μB_per_formula_unit": 0.0, "dimensions_of_bonding": 3, "is_polar": false, "nearest_neighbours_Å": {"Ag–O": 2.14, "Ag–F": 2.16}, "neighbours": {"Ag1": "3 O (1 at 2.14 and 2 at 2.17 Å) and 3 F (1 at 2.16 and 2 at 2.56 Å)", "Ag2": "2 O at 2.40 Å, 2 F at 2.41 Å and 2 Ag at 2.95 Å [AgO₂F₂, with angles of 90, 128 and 178°]", "O": "5 Ag (1 at 2.14, 2 at 2.17 and 2 at 2.40 Å)", "F": "5 Ag (1 at 2.16, 2 at 2.41 and 2 at 2.56 Å)"}, "lowest_mixture_of_other_formulas": [{"formula": "Ag5F4", "space_group": "C2/m", "share_of_atoms": 0.562, "formation_energy_eV_per_atom": -1.064, "structure_is_from": "our own calculations"}, {"formula": "AgO", "space_group": "P2_1/c", "share_of_atoms": 0.375, "formation_energy_eV_per_atom": -0.156, "structure_is_from": "the Materials Project"}, {"formula": "O2", "space_group": "C2/m", "share_of_atoms": 0.062, "formation_energy_eV_per_atom": -0.028, "structure_is_from": "the Materials Project"}], "energy_above_that_mixture_meV_per_atom": 73}, "structure": {"cell": {"a": 4.319, "b": 4.793, "c": 10.802}, "sites": [["Ag", "4e", 0, 0.25, 0.1415], ["Ag", "4e", 0, 0.25, 0.6567], ["O", "4e", 0, 0.25, 0.3399], ["F", "4e", 0, 0.25, 0.9418]], "relaxed_in": "r²SCAN", "before_relaxation": {"source": "a calculated one from the Alexandria database", "space_group": "Imma", "cell": {"a": 4.393, "b": 4.872, "c": 10.977}, "sites": [["Ag", "4e", 0, 0.25, 0.1432], ["Ag", "4e", 0, 0.25, 0.6565], ["O", "4e", 0, 0.25, 0.3416], ["F", "4e", 0, 0.25, 0.9421]]}}, "notes_on_the_results": {"notes": ["The states at the Fermi level are averaged over about 0.1 eV. Its bands overlap so little that this average may be what gives it most of them, so they and the Sommerfeld coefficient are only rough.", "Through its 3 O and 3 F, Ag1 shares edges with 8 Ag, and corners with 8 Ag (Ag–O/F–Ag 91 to 169°). Through its 2 O and 2 F, Ag2 shares edges with 4 Ag, and corners with 8 Ag (Ag–O/F–Ag 91 to 178°).", "In its magnetic order, a distortion strains the crystal by up to 0.2% and shifts atoms by up to 0.01 Å, which is averaged out in the structure that is given.", "Any gap is under 0.05 eV, as the valence and conduction bands touch or nearly do. They are at most 0.04 eV apart."]}, "run_times": {"relaxation_and_ground_state": ["The learned potential PET-MAD, first guess at the structure, which DFT may not use (8 atoms): 12 s on 4 vCPUs (AMD EPYC).", "r²SCAN single point, 12 runs: from 4 s (8 atoms, 160 k-points, light settings) to 15 s (8 atoms, 864 k-points) on 4 vCPUs, summing to 1.9 min.", "r²SCAN single point, 3 runs (16 atoms, spin-polarised): from 11 s (96 k-points, light settings) to 45 s (432 k-points) on 16 vCPUs (AMD EPYC), summing to 69 s.", "r²SCAN relaxation, 4 runs: from 16 s (8 atoms, 320 k-points, spin-polarised, 9 steps) to 1.9 min (16 atoms, 432 k-points, spin-polarised, 7 steps) on 16 vCPUs (AMD EPYC), summing to 2.8 min.", "r²SCAN single point with band energies, 4 runs (16 atoms, 432 k-points, spin-polarised): from 35 s (bands at 37 k-points) to 58 s (bands at 293 k-points) on 16 vCPUs (AMD EPYC), summing to 3.1 min.", "Together these used 2.0 vCPU-hours."]}}